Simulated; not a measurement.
{"formula": "C13H14N2O3", "space_group": "P-1", "property": "spin–orbit splittings at the band edges", "method": {"name": "r²SCAN with spin–orbit coupling", "program": "dft", "known_error": "In our tests on 11 semiconductors with no atom heavier than tellurium, r²SCAN's split-off energies were typically 5% under the measured ones (in Carrier and Wei, arXiv:cond-mat/0403409), while its gaps are usually too narrow, and its spin splittings have had only one test against measurement (Sakano et al., arXiv:1205.3005)."}, "notes": ["The bands, and so the gap, were made self-consistent with spin–orbit coupling, with no atom moved.", "The crystal has an inversion, which with time reversal keeps every level twofold, so no band's spins are split.", "Coordinates of k are in the reciprocal axes of the conventional cell.", "The remaining notes are on the crystal's structure and ground state.", "In a crystal of molecules, the gap in r²SCAN+rVV10 was typically 35 to 45% narrower than by G₀W₀ in our tests."], "values": {"r²SCAN_gap_without_the_coupling_eV": 2.43, "r²SCAN_gap_with_the_coupling_eV": 2.43, "valence_top_at": "zone-boundary point k = (0.5, 0, 0.5)", "conduction_bottom_at": "zone-boundary point k = (0.5, 0, 0.5)", "valence_spin_splitting_meV": 0, "valence_spin_splitting_coefficient_α_eV_Å": 0, "conduction_spin_splitting_meV": 0, "conduction_spin_splitting_coefficient_α_eV_Å": 0}, "structure": {"cell": {"a": 4.199, "b": 10.472, "c": 13.524, "alpha": 75.1, "beta": 88.41, "gamma": 86.87}, "sites": [["C", "2i", 0.0148, 0.2447, 0.3146], ["C", "2i", 0.0256, 0.7639, 0.0953], ["C", "2i", 0.0626, 0.2499, 0.8022], ["C", "2i", 0.0612, 0.6665, 0.5331], ["C", "2i", 0.073, 0.3271, 0.9555], ["C", "2i", 0.0897, 0.3383, 0.372], ["C", "2i", 0.253, 0.9473, 0.6875], ["C", "2i", 0.2551, 0.3498, 0.7514], ["C", "2i", 0.2608, 0.4289, 0.9034], ["C", "2i", 0.2743, 0.8888, 0.9451], ["C", "2i", 0.2946, 0.4397, 0.3329], ["C", "2i", 0.3583, 0.4397, 0.8027], ["C", "2i", 0.4227, 0.0551, 0.6131], ["H", "2i", 0.0252, 0.8181, 0.2378], ["H", "2i", 0.0093, 0.3188, 0.0349], ["H", "2i", 0.0315, 0.9842, 0.7168], ["H", "2i", 0.0528, 0.9017, 0.9024], ["H", "2i", 0.2709, 0.104, 0.5489], ["H", "2i", 0.3342, 0.5093, 0.3779], ["H", "2i", 0.3208, 0.3568, 0.6722], ["H", "2i", 0.3359, 0.5006, 0.9422], ["H", "2i", 0.4023, 0.8972, 0.7521], ["H", "2i", 0.4206, 0.8063, 0.9293], ["H", "2i", 0.3839, 0.3937, 0.2014], ["H", "2i", 0.4054, 0.9789, 0.9228], ["H", "2i", 0.3591, 0.9831, 0.4171], ["H", "2i", 0.4865, 0.1299, 0.6513], ["O", "2i", 0.1144, 0.2503, 0.227], ["O", "2i", 0.1741, 0.8497, 0.634], ["O", "2i", 0.2087, 0.8666, 0.0519], ["N", "2i", 0.1902, 0.6683, 0.4557], ["N", "2i", 0.4412, 0.458, 0.2428]], "relaxed_in": "r²SCAN+rVV10", "starting_structure": "a measured one from the Crystallography Open Database"}, "ground_state": {"method": "r²SCAN+rVV10", "program": "dft", "energy_above_hull_meV_per_atom": 220, "magnetic_order": "none"}, "notes_on_the_results": {"notes": ["Without the coupling, neither edge is a threefold level that lies clear of the other bands, so no split-off energy is given.", "The remaining notes are on the crystal's structure and ground state.", "Its volume ends 9% smaller than in the measured structure from which it began. The calculation leaves out thermal and zero-point expansion."]}, "run_times": {"this_property": ["r²SCAN single point, 2 runs (64 atoms): 13 s (20 k-points) and 28 s (80 k-points) on 16 vCPUs (Intel Xeon).", "r²SCAN single point with band energies, 3 runs (64 atoms, 20 k-points): from 11 s (bands at 15 k-points) to 41 s (bands at 98 k-points) on 16 vCPUs, summing to 86 s.", "r²SCAN+SOC single point with band energies (64 atoms, 20 k-points, with a search for the band edges over many further k-points): 45 s on 16 vCPUs (Intel Xeon).", "Together these used 46 vCPU-minutes."]}}